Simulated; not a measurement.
{"formula": "Na2PtIr2Se6", "space_group": "C2/m", "property": "orbital make-up of the electronic states", "method": {"name": "r²SCAN, with Löwdin's projections of the states", "program": "our DFT code", "known_error": "In our tests on 61 crystals, our DFT code and VASP agreed within 0.05 eV on a centre and 1 point on a share nine times in ten, but another choice of orbitals often changes a share by 10 to 60% of itself, and typically moves a centre by 0.1 eV, or by 0.3 for an early metal's d and 0.7 for a metal's p."}, "notes": ["Our DFT code projects the states on free atoms' orbitals, made orthogonal by Löwdin's method, and our own script averages over energy, so counts and shares are approximate.", "A shell's centre is the mean energy of the middle 80% of its filled states, over all its element's atoms, and its marks are the means around their 10% and 90% points. Its count includes its share of the bonds, so a formally empty shell has one too.", "Energies are from the valence-band top, and states are counted down to −12 eV, or −17 for Se 4p. A shell may have gaps between its marks, so its centre is a mean and needn't be a level. Weight in a distant band can pull a mark far out, and the centre too.", "The shares of the highest filled and the lowest empty state are means over any states that are degenerate with them. Those within 0.3 eV can differ, since a flatter band nearby can outweigh that state.", "The rest of the states lies in shells that aren't named, such as most elements' outer s, or in no orbital, as between the atoms. Most metals' empty p shells aren't projected on, so their neighbours' counts and shares take in part of that weight.", "These states are calculated without spin–orbit coupling, which would split Ir 5d, Pt 5d and Se 4p."], "values": {"filled_shells": {"Pt 5d": {"electrons_per_atom": 8.4, "centre_eV": -3.82, "lower_mark_eV": -5.6, "upper_mark_eV": -1.7}, "Ir 5d": {"electrons_per_atom": 7.7, "centre_eV": -2.34, "lower_mark_eV": -5.1, "upper_mark_eV": -0.4}, "Se 4p": {"electrons_per_atom": 4.5, "centre_eV": -3.36, "lower_mark_eV": -5.7, "upper_mark_eV": -0.7}}, "shares_within_0.3_eV_of_the_valence_band_top_percent": {"Se 4p": 48, "Ir 5d": 46, "Pt 5d": 2, "the rest": 3}, "shares_within_0.3_eV_of_the_conduction_band_bottom_percent": {"Se 4p": 45, "Pt 5d": 24, "Ir 5d": 13, "the rest": 19}, "shares_of_the_highest_filled_state_percent": {"Se 4p": 55, "Ir 5d": 43, "the rest": 2}, "shares_of_the_lowest_empty_state_percent": {"Se 4p": 33, "Pt 5d": 22, "Ir 5d": 18, "the rest": 27}}, "structure": {"cell": {"a": 6.513, "b": 11.311, "c": 7.055, "beta": 107.7}, "sites": [["Na", "4g", 0, 0.1634, 0], ["Pt", "2c", 0, 0, 0.5], ["Ir", "4h", 0, 0.3322, 0.5], ["Se", "4i", 0.2728, 0, 0.3103], ["Se", "8j", 0.2293, 0.1678, 0.6877]], "relaxed_in": "r²SCAN", "starting_structure": "a calculated one from the Alexandria database"}, "ground_state": {"method": "r²SCAN", "program": "our DFT code", "energy_above_hull_meV_per_atom": 14, "magnetic_order": "none"}, "notes_on_the_results": {"notes": ["The remaining notes are on the crystal's structure and ground state.", "At its size, the gap in r²SCAN is typically 20 to 40% too narrow, by our tests, and can be under half the real one."]}, "run_times": {"this_property": ["Our DFT code, r²SCAN single point with density of states (11 atoms, 180 k-points, 900-point k-mesh for the density of states): 69 s on 16 vCPUs (Intel Xeon)."]}}